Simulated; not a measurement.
{"formula": "CsCuGaF6", "space_group": "Imma", "property": "relaxed structure and formation energy", "method": {"name": "r²SCAN", "program": "dft", "known_error": "On oxides and halides in our tests, it missed measured formation enthalpies by 0.07 eV per atom and volumes by 1% on average. Its competing phases and elements may have used any of our builds. Put on one zero, their energies agreed within 0.13 meV per atom in nine of ten, but about one magnetic run in fifty ended in another state."}, "notes": ["A learned potential took the relaxation's first steps, and DFT finished it. No distortion of lower symmetry was looked for, except any that an order of spins or orbitals brings, so the crystal may be unstable against one.", "The hull is built from a list of measured and predicted phases of these elements, in the same method. Most of those were relaxed by a learned potential and then loosely by DFT, which in a few left the potential's cell as it was.", "In our tests the cohesive energies of 22 transition metals missed by 0.4 eV per atom on average, and a compound carries its elements' errors in proportion.", "A label such as F1 counts that element's sites, in the structure's order.", "The formation energy is relative to bcc Cs, fcc Cu, α-Ga and F₂ molecules.", "Our list of phases has no other structure of this formula, so none was compared.", "The relaxed crystal is itself among the listed phases, one from the Materials Project.", "r²SCAN can choose the wrong magnetic order, or give one to a crystal that really has none."], "caution": "Some of these results are doubtful; see the notes after them.", "structure": {"cell": {"a": 7.044, "b": 7.396, "c": 10.459}, "sites": [["Cs", "4e", 0, 0.25, 0.6224], ["Cu", "4c", 0.25, 0.25, 0.25], ["Ga", "4a", 0, 0, 0], ["F", "4e", 0, 0.25, 0.3145], ["F", "4e", 0, 0.25, 0.9444], ["F", "16j", 0.1902, 0.0448, 0.1207]], "relaxed_in": "r²SCAN", "before_relaxation": {"source": "a calculated one from the Materials Project", "space_group": "Imma", "cell": {"a": 7.285, "b": 7.425, "c": 10.556}, "sites": [["Cs", "4e", 0, 0.25, 0.6225], ["Cu", "4c", 0.25, 0.25, 0.25], ["Ga", "4a", 0, 0, 0], ["F", "4e", 0, 0.25, 0.3187], ["F", "4e", 0, 0.25, 0.937], ["F", "16j", 0.1878, 0.049, 0.1197]]}}, "values": {"formation_energy_eV_per_atom": -2.65, "energy_above_hull_meV_per_atom": 0, "cohesive_energy_eV_per_atom": 4.06, "band_gap_eV": 1.17, "gap_is_direct": false, "least_direct_gap_eV": 1.2, "density_g_per_cm3": 4.63, "volume_Å3_per_atom": 15.14, "magnetic_order": "antiferromagnetic", "kind_of_order_is_decided_in_this_method": true, "net_moment_μB_per_formula_unit": 0.0, "dimensions_of_bonding": 3, "is_polar": false, "nearest_neighbours_Å": {"Ga–F": 1.87, "Cu–F": 1.89, "Cs–F": 3.08}, "neighbours": {"Cs": "6 F (4 at 3.08, 1 at 3.22 and 1 at 3.37 Å) [6 more F at 3.59 to 3.68 Å]", "Cu": "6 F (2 at 1.89 and 4 at 2.08 Å) [CuF₆ octahedron, uneven bonds, angles 86 to 94°]", "Ga": "6 F (4 at 1.87 and 2 at 1.94 Å) [GaF₆ octahedron]", "F1": "2 Cu at 1.89 Å (138° apart) and 1 Cs at 3.22 Å", "F2": "2 Ga at 1.94 Å (145° apart) and 1 Cs at 3.37 Å", "F3": "1 Ga at 1.87 Å, 1 Cu at 2.08 Å (Ga–F–Cu 136°) and 1 Cs at 3.08 Å"}, "shortest_distances_of_other_pairs_Å": {"Cu–Cu": 3.52, "Cu–Ga": 3.65, "Ga–Ga": 3.7}, "lowest_mixture_of_other_formulas": [{"formula": "CsGaF4", "space_group": "Pmmn", "share_of_atoms": 0.667, "formation_energy_eV_per_atom": -3.028, "structure_is_by_analogy": true}, {"formula": "CuF2", "space_group": "P2_1/c", "share_of_atoms": 0.333, "formation_energy_eV_per_atom": -1.833, "structure_is_from": "the Materials Project"}], "energy_above_that_mixture_meV_per_atom": -20}, "notes_on_the_results": {"notes": ["Through its 6 F, Cu shares corners with 2 Cu (Cu–F–Cu 138°) and 4 Ga. Through its 6 F, Ga shares corners with 4 Cu and 2 Ga (Ga–F–Ga 145°). That count leaves out Cs.", "The band gap is indirect, from Γ to the zone-boundary point k = (0.5, 0, 0.5). The least direct gap lies at the zone-boundary point k = (0.5, 0, 0.5). Here k is in the reciprocal axes of the conventional cell.", "Without a U, the gap in r²SCAN of a compound with moments on an open d shell can be several times too narrow."]}, "run_times": {"relaxation_and_ground_state": ["The learned potential PET-MAD, first guess at the structure, which DFT may not use (18 atoms): 9 s on 4 vCPUs (AMD EPYC).", "r²SCAN single point, 6 runs (18 atoms): from 15 s (48 k-points, light settings) to 33 s (45 k-points, spin-polarised) on 4 vCPUs (Intel Xeon), summing to 2.5 min.", "r²SCAN single point, 9 runs (spin-polarised): from 6 s to 29 s (both of those: 36 atoms, 24 k-points, light settings) on 16 vCPUs, summing to 2.9 min.", "r²SCAN relaxation, 2 runs (18 atoms, spin-polarised): 8 s (72 k-points, 6 steps) and 10 s (45 k-points, 5 steps) on 16 vCPUs (AMD EPYC).", "r²SCAN single point with band energies, 2 runs (18 atoms, 144 k-points, spin-polarised): 30 s (bands at 37 k-points) and 45 s (bands at 79 k-points) on 16 vCPUs (Intel Xeon).", "Together these used 82 vCPU-minutes."]}}